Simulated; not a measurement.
{"formula": "Ca2Rh4InGa3", "space_group": "P-4m2", "property": "electric field gradients and quadrupole couplings", "method": {"name": "r²SCAN", "program": "dft", "known_error": "In our tests on 74 crystals, 83 quadrupole couplings of various elements lay typically 10% from the measured ones, and within 25% four times in five, though small ones can be far off."}, "notes": ["The gradients are for atoms at rest. Vzz is the tensor's principal value of largest size. A coupling is the size of eQVzz/h, for the isotope's tabulated quadrupole moment Q (Stone, IAEA, INDC(NDS)-0833, 2021). A site's number counts its element's sites in the structure's order.", "Spin–orbit coupling is left out, which can move the gradients at and beside In. In our tests it moved some heavy elements' by next to nothing, and Bi's in Bi₂Se₃ by over half."], "caution": "Some of these results are doubtful; see the notes after them.", "structure": {"cell": {"a": 4.324, "c": 10.077}, "sites": [["Ca", "2g", 0, 0.5, 0.2306], ["Rh", "1a", 0, 0, 0], ["Rh", "1b", 0.5, 0.5, 0], ["Rh", "2g", 0, 0.5, 0.6401], ["In", "1c", 0.5, 0.5, 0.5], ["Ga", "1d", 0, 0, 0.5], ["Ga", "2g", 0, 0.5, 0.883]], "relaxed_in": "r²SCAN", "starting_structure": "a calculated one from the Alexandria database"}, "values": {"sites": {"Ca": {"Vzz_1e21_V_per_m2": 0.31, "asymmetry": 0.13, "isotope": "43Ca", "quadrupole_coupling_size_MHz": 0.309, "highest_NQR_line_MHz": 0.066}, "Rh1": {"Vzz_1e21_V_per_m2": 7.12, "asymmetry": 0.0}, "Rh2": {"Vzz_1e21_V_per_m2": 7.06, "asymmetry": 0.0}, "Rh3": {"Vzz_1e21_V_per_m2": 0.92, "asymmetry": 0.53}, "In": {"Vzz_1e21_V_per_m2": -2.85, "asymmetry": 0.0, "isotope": "115In", "quadrupole_coupling_size_MHz": 53.2, "highest_NQR_line_MHz": 8.86}, "Ga1": {"Vzz_1e21_V_per_m2": -1.29, "asymmetry": 0.0, "Vzz_axis": "along c", "isotope": "69Ga", "quadrupole_coupling_size_MHz": 5.34, "highest_NQR_line_MHz": 2.67}, "Ga2": {"Vzz_1e21_V_per_m2": -1.49, "asymmetry": 0.07, "Vzz_axis": "along c (towards a neighbouring Rh)", "isotope": "69Ga", "quadrupole_coupling_size_MHz": 6.17, "highest_NQR_line_MHz": 3.09}}}, "ground_state": {"method": "r²SCAN", "program": "dft", "energy_above_hull_meV_per_atom": 30, "magnetic_order": "none"}, "notes_on_the_results": {"notes": ["By Löwdin's projections, Ga1's p orbital along the axis of Vzz holds 0.77 electrons, and the two across it 0.68 each on average; Ga2's p orbital along the axis of Vzz holds 0.76 electrons, and the two across it 0.75 each on average. These counts move charge from anions to cations, so they compare only between sites with like neighbours, and to about 0.03 electron. In our tests an imbalance of under 0.2 electron followed the gradient poorly.", "At Ca, Rh1, Rh2, Rh3 and In, a coarser mesh of k-points may change the gradient by up to a quarter, or by 0.04 × 10²¹ V/m² where it is small."]}, "run_times": {"this_property": ["r²SCAN single point with electric field gradients (10 atoms, 2,048 k-points): 30 s on 16 vCPUs (AMD EPYC).", "r²SCAN single point with electric field gradients (10 atoms, 968 k-points): 85 s on 4 vCPUs (Intel Xeon).", "r²SCAN single point (10 atoms, 486 k-points): 70 s on 4 vCPUs (Intel Xeon).", "Together these used 18 vCPU-minutes."]}}